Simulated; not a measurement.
{"formula": "MgNi2Si2", "space_group": "I4/mmm", "property": "orbital make-up of the electronic states", "method": {"name": "r²SCAN, with Löwdin's projections of the states", "program": "our DFT code", "known_error": "In our tests on 61 crystals, our DFT code and VASP agreed within 0.05 eV on a centre and 1 point on a share nine times in ten, but another choice of orbitals often changes a share by 10 to 60% of itself, and typically moves a centre by 0.1 eV, or by 0.3 for an early metal's d and 0.7 for a metal's p."}, "notes": ["Our DFT code projects the states on free atoms' orbitals, made orthogonal by Löwdin's method, and our own script averages over energy, so counts and shares are approximate.", "A shell's centre is the mean energy of the middle 80% of its filled states, over all its element's atoms, and its marks are the means around their 10% and 90% points. Its count includes its share of the bonds, so a formally empty shell has one too.", "Energies are from the Fermi level, and states are counted down to −12 eV, or −17 for Si 3p. A shell may have gaps between its marks, so its centre is a mean and needn't be a level. Weight in a distant band can pull a mark far out, and the centre too.", "Densities of states are of both spins, and are converged to about 5%, except beside narrow peaks and in dips. Those at the Fermi level are averaged over about 0.1 eV, so beside a steep edge they take in its tail.", "The rest of the states lies in shells that aren't named, such as most elements' outer s, or in no orbital, as between the atoms. Most metals' empty p shells aren't projected on, so their neighbours' counts and shares take in part of that weight."], "values": {"filled_shells": {"Ni 3d": {"electrons_per_atom": 8.9, "centre_eV": -2.65, "lower_mark_eV": -4.3, "upper_mark_eV": -1.2}, "Si 3p": {"electrons_per_atom": 3.4, "centre_eV": -4.11, "lower_mark_eV": -7.4, "upper_mark_eV": -1.0}}, "states_at_the_fermi_level_per_eV_per_atom": 0.47, "mean_states_per_eV_per_atom_in_ranges_from_the_fermi_level": {"−1.5 to 0 eV": 0.51, "−0.3 to 0 eV": 0.53, "0 to 0.3 eV": 0.44, "0 to 1.5 eV": 0.35}, "shares_at_the_fermi_level_percent": {"Ni 3d": 48, "Si 3p": 34, "the rest": 17}, "states_at_the_fermi_level_per_eV_per_atom_of_its_element": {"Ni 3d": 0.57, "Si 3p": 0.41}}, "structure": {"cell": {"a": 3.812, "c": 9.521}, "sites": [["Mg", "2a", 0, 0, 0], ["Ni", "4d", 0, 0.5, 0.25], ["Si", "4e", 0, 0, 0.378]], "relaxed_in": "r²SCAN", "starting_structure": "a calculated one from the Open Quantum Materials Database"}, "ground_state": {"method": "r²SCAN", "program": "our DFT code", "energy_above_hull_meV_per_atom": 52, "magnetic_order": "none"}, "notes_on_the_results": {"notes": ["Within 1.5 eV of the Fermi level the density of states, per eV and atom and averaged over about 0.1 eV, is highest (0.66) at −1.30 eV. Within 1.5 eV of the Fermi level it is lowest (0.19) at the upper end of that range.", "The remaining notes are on the crystal's structure and ground state.", "Another structure of this formula, one from Alexandria in space group Cmcm, lies 6 meV per atom below the crystal."]}, "run_times": {"this_property": ["Our DFT code, r²SCAN single point with density of states (5 atoms, 10×10×10 k-mesh, 19×19×19 k-mesh for the density of states): 37 s on 4 vCPUs (Intel Xeon)."]}}